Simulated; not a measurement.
{"formula": "V5S4", "space_group": "I4/m", "property": "phonon spectrum", "method": {"name": "harmonic phonons by finite displacements in r²SCAN", "program": "Our DFT code for the forces and phonopy 4.13 for the interpolation, with our own scripts for the force constants and sums", "known_error": "In our tests of r²SCAN, 11 of 136 crystals with a measured structure had an imaginary mode, and in 7 crystals whose lowest mode was at 20i to 73i cm⁻¹, VASP's lay within 9 cm⁻¹ of it."}, "notes": ["Those differ slightly, which adds to the error of any difference between the runs, and can by itself fail a check.", "The force constants are from frozen waves at 11 distinct wavevectors, on a superlattice that is at least 12 Å across. The softest waves were calculated again with more k-points.", "The electrons are smeared by 0.15 eV, which weakens any anomaly that comes from the Fermi surface.", "The zone's boundary is listed only where a wave doubles the cell.", "The k-points can move a metal's low modes far: in our tests a denser mesh raised one by half in one metal, and made a large imaginary one real in another.", "The spectrum is that of this magnetic state, and weak moments that the real metal lacks could hide an instability.", "The dispersion's lines are in the reciprocal axes of the conventional cell, and run from Γ up to the wave that doubles the primitive cell. A point with * is interpolated, which is least sure for the lowest branches, and can make a real mode imaginary.", "A negative frequency is an imaginary one.", "Wavevectors q are in the reciprocal axes of the conventional cell. After ≡ comes the shortest equivalent one.", "The remaining notes are on the crystal's structure and ground state.", "r²SCAN can give a metal moments that are too large, or that the real one lacks, and can choose the wrong order."], "caution": "Some of these results are doubtful; see the notes after them.", "values": {"has_imaginary_modes": true, "most_imaginary_frequency_cm-1": -44, "most_imaginary_at": "q = (0, 0, 1/4)", "highest_frequency_cm-1": 395, "optical_frequencies_at_gamma_cm-1": [162, 184, 190, 190, 224, 224, 224, 228, 229, 260, 273, 279, 279, 298, 299, 299, 310, 314, 345, 345, 365, 383, 383, 387], "frequencies_at_zone_boundary_cm-1": {"q = (1/2, 1/2, 0)": [63, 80, 116, 139, 154, 190, 190, 197, 212, 225, 227, 233, 248, 262, 266, 289, 295, 296, 309, 310, 330, 342, 345, 363, 382, 392, 392], "q = (0, 0, 1) ≡ (1, 0, 0)": [99, 117, 156, 162, 162, 163, 163, 194, 194, 212, 231, 232, 239, 256, 279, 281, 281, 305, 307, 307, 328, 328, 363, 375, 386, 386, 395], "q = (1/2, 0, 1/2)": [114, 147, 148, 157, 200, 207, 209, 214, 221, 232, 239, 241, 247, 250, 261, 289, 294, 328, 334, 338, 341, 343, 344, 370, 373, 378, 379]}, "dispersion_cm-1": {"(ζ, 0, 0)": {"ζ = 0": [0, 0, 0, 162, 184, 190, 190, 224, 224, 224, 228, 229, 260, 273, 279, 279, 298, 299, 299, 310, 314, 345, 345, 365, 383, 383, 387], "ζ = 1/2": [73, 74, 100, 141, 174, 180, 182, 207, 221, 224, 228, 234, 237, 262, 279, 283, 293, 301, 304, 312, 321, 338, 352, 367, 385, 388, 392], "ζ = 1": [99, 117, 156, 162, 162, 163, 163, 194, 194, 212, 231, 232, 239, 256, 279, 281, 281, 305, 307, 307, 328, 328, 363, 375, 386, 386, 395]}, "(ζ, ζ, 0)": {"ζ = 0": [0, 0, 0, 162, 184, 190, 190, 224, 224, 224, 228, 229, 260, 273, 279, 279, 298, 299, 299, 310, 314, 345, 345, 365, 383, 383, 387], "ζ = 1/4*": [38, 51, 82, 145, 173, 186, 193, 213, 221, 226, 230, 232, 248, 267, 272, 288, 296, 298, 304, 313, 319, 344, 346, 364, 383, 388, 390], "ζ = 1/2": [63, 80, 116, 139, 154, 190, 190, 197, 212, 225, 227, 233, 248, 262, 266, 289, 295, 296, 309, 310, 330, 342, 345, 363, 382, 392, 392]}, "(0, 0, ζ)": {"ζ = 0": [0, 0, 0, 162, 184, 190, 190, 224, 224, 224, 228, 229, 260, 273, 279, 279, 298, 299, 299, 310, 314, 345, 345, 365, 383, 383, 387], "ζ = 1/4": [-44, 107, 107, 181, 181, 191, 196, 203, 223, 234, 234, 238, 255, 273, 273, 280, 285, 314, 314, 323, 324, 341, 341, 369, 373, 378, 378], "ζ = 1/2": [114, 149, 149, 154, 203, 203, 206, 212, 231, 235, 237, 237, 251, 252, 252, 291, 293, 332, 332, 339, 341, 343, 343, 372, 372, 379, 379], "ζ = 1": [99, 117, 156, 162, 162, 163, 163, 194, 194, 212, 231, 232, 239, 256, 279, 281, 281, 305, 307, 307, 328, 328, 363, 375, 386, 386, 395]}}, "density_of_states": {"bin_width_cm-1": 20, "percent_of_modes": [0, 0, 1, 1, 2, 2, 2, 5, 5, 7, 9, 10, 6, 6, 8, 6, 11, 5, 10, 5], "percent_imaginary": 0.2}, "mean_frequency_cm-1": null, "zero_point_energy_meV_per_atom": null, "vibrational_entropy_J_per_K_mol_atoms": null, "isochoric_heat_capacity_J_per_K_mol_atoms": null}, "structure": {"cell": {"a": 9.061, "c": 3.248}, "sites": [["V", "2a", 0, 0, 0], ["V", "8h", 0.3017, 0.3799, 0], ["S", "8h", 0.0641, 0.2697, 0]], "relaxed_in": "r²SCAN", "starting_structure": "a measured one from the Crystallography Open Database"}, "ground_state": {"method": "r²SCAN", "program": "our DFT code", "energy_above_hull_meV_per_atom": 96, "magnetic_order": "antiferromagnetic"}, "notes_on_the_results": {"notes": ["There are imaginary modes at 1 of the 11 wavevectors that were calculated. The lowest calculated mode is 44i cm⁻¹ at q = (0, 0, 1/4). It has 86% of its kinetic energy on V and 14% on S, and moves the atoms mostly along c. V moves furthest. So in r²SCAN the crystal would distort at 0 K, but that functional can invent such a mode in a magnetic metal. In our test it gave a stable ferromagnet (hcp Co) a mode of about 250i cm⁻¹ in two codes, where PBEsol has a real one at 266 cm⁻¹.", "The sums over the modes don't count as values, since they need every mode to be real. With every imaginary mode, which is 0.2% of all, taken as a real one of the same size, the sums over the zone give a mean frequency of 259 cm⁻¹, a zero-point energy of 48.2 meV per atom, and at 298 K an entropy of 22.9 and a heat capacity of 21.7 J/(K·mol of atoms).", "The forces are those of its calculated antiferromagnetic order at 0 K."]}, "run_times": {"this_property": ["Our DFT code, r²SCAN single point, 59 runs (spin-polarised): from 15 s (18 atoms, 256 k-points) to 6.2 min (36 atoms, 128 k-points) on 16 vCPUs (AMD EPYC), summing to 2.3 h.", "Our DFT code, r²SCAN single point, 4 runs (72 atoms, 96 k-points, spin-polarised): 7.4 to 8.7 min each on 32 vCPUs (AMD EPYC), summing to 31 min.", "Our DFT code, r²SCAN single point, 29 runs (72 atoms, spin-polarised): from 43 min to 1.7 h (both of those: 64 k-points) on 16 vCPUs (AMD EPYC), summing to 37 h.", "phonopy, phonon spectrum and thermal properties from given force constants (9 atoms): 3 s on 4 vCPUs (AMD EPYC).", "phonopy, phonon density of states from given force constants (9 atoms): 2 s on 4 vCPUs (AMD EPYC).", "phonopy, phonon dispersion from given force constants (9 atoms): 2 s on 4 vCPUs (AMD EPYC).", "Together these used 645 vCPU-hours."]}}